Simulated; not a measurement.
{"formula": "MgH2", "space_group": "P4_2/mnm", "property": "relaxed structure and ground state", "method": {"name": "PBE", "program": "VASP 6.6.1", "in_general": "The crystal is relaxed with density functional theory in VASP, a plane-wave PAW code, using PBE, a GGA functional, with spin. DFT starts from a learned potential's guess (PET-MAD or PET-OMat) where that lies near the starting structure, and from the starting structure too where the guess goes far. A few collinear magnetic orders are tried wherever a moment survives, and the relaxation keeps the starting symmetry unless such an order lowers it. All this is at 0 K, for perfectly ordered crystals, without zero-point energy, spin–orbit coupling, a Hubbard U or long-range dispersion forces. VASP gives the energies, forces and stresses, and our own optimiser moves the atoms and the cell, with the stress corrected for the finite cutoff."}, "values": {"volume_Å3_per_atom": 10.25, "density_g_per_cm3": 1.42, "formation_energy_eV_per_atom": -0.18, "band_gap_eV": 3.71, "least_direct_gap_eV": 4.54, "magnetic_order": "none"}, "structure": {"cell": {"a": 4.518, "c": 3.012}, "sites": [["Mg", "2a", 0, 0, 0], ["H", "4f", 0.3043, 0.3043, 0]], "relaxed_in": "PBE", "starting_structure": "a measured one from the Crystallography Open Database", "before_relaxation": {"space_group": "P4_2/mnm", "cell": {"a": 4.517, "c": 3.021}, "sites": [["Mg", "2a", 0, 0, 0], ["H", "4f", 0.306, 0.306, 0]]}}, "measured": ["Measured at an unlisted temperature: a = 4.517 Å and c = 3.021 Å (Ellinger et al., Journal of the American Chemical Society 77, 2647, 1955; COD 4124639). The relaxed volume is 0.2% smaller. In the measured cell, the relaxed fractional coordinates put every atom within 0.02 Å of its measured place."], "notes_on_the_results": {"notes": ["Relaxed MgH₂: space group P4_2/mnm, 6 atoms in the primitive cell, 10.25 Å³ per atom, 1.42 g/cm³", "Neighbours: Mg has 6 H (2 at 1.94 and 4 at 1.96 Å) [MgH₆ octahedron, angles 79 to 101°]. H has 3 Mg (1 at 1.94 and 2 at 1.96 Å). The shortest Mg–Mg distance is 3.01 Å.", "Formation energy: −0.180 eV per atom, from hcp Mg (space group P6_3/mmc) and H₂ molecules.", "Magnetism: no moments survive from a start with parallel spins.", "Band gap (PBE): 3.71 eV, indirect, from a point near k = (0.17, 0.14, 0.09) to a point near k = (0.4, 0.4, 0.5). The least direct gap is 4.54 eV, at a point near k = (0.36, 0.36, 0.5). Here k is in the reciprocal axes of the conventional cell."]}, "run_times": {"this_calculation": ["VASP, PBE single point, 2 runs (6 atoms): 10 s (72 k-points, spin-polarised, light settings) and 10 s (300 k-points) on 16 vCPUs (AMD EPYC).", "The learned potential PET-OMat, finite-difference Hessian to precondition DFT's relaxation (6 atoms): 10 s on 4 vCPUs (Intel Xeon).", "VASP, PBE relaxation (6 atoms, 72 k-points, 2 steps): 9 s on 16 vCPUs (AMD EPYC).", "VASP, PBE single point with band energies (6 atoms, 144 k-points, bands at 151 k-points): 23 s on 16 vCPUs (AMD EPYC).", "Together these used 15 vCPU-minutes."]}}